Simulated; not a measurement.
{"material": "amorphous Ge₄₄Sb₂₀Te₃₀Se₆", "nominal_atomic_percent": {"Ge": 44.0, "Sb": 20.0, "Se": 6.0, "Te": 30.0}, "how_its_cells_were_made": "A learned potential (a NEP) cooled 6 melts of about 100 atoms (starting temperature 1200 K) at 0.7 K/ps, under 0.3 GPa, and another, PET-MAD, annealed them. VASP, in r²SCAN+rVV10 without spin, then relaxed each glass's atoms and volume at 0 K. The melts were cooled under a load, which was chosen to bring six trial glasses near their measured densities. So fast a quench leaves more disorder than a real glass has, and the composition may really crystallise or unmix.", "cell": "Number 3 of 6. One cell's values scatter about the glass's.", "atoms_in_the_cell": {"Ge": 44, "Sb": 20, "Se": 6, "Te": 30}, "structure": {"method": "A learned potential's quench, last relaxed in r²SCAN+rVV10 by our DFT code.", "cubic_cell_side_angstrom": 14.379, "positions_angstrom": {"Ge": [[2.23, 10.52, 0.61], [6.89, 5.98, 12.69], [10.89, 1.38, 12.03], [11.43, 13.66, 8.45], [4.81, 6.87, 13.85], [5.43, 11.47, 8.73], [14.03, 4.72, 8.34], [11.6, 8.85, 1.72], [9.04, 7.06, 11.86], [4.12, 1.19, 6.13], [9.72, 9.86, 9.58], [2.77, 7.71, 12.6], [3.66, 4.99, 0.59], [12.27, 1.49, 7.66], [1.02, 1.16, 5.06], [0.33, 0.95, 7.49], [11.55, 7.51, 7.5], [4.62, 3.18, 1.95], [4.77, 13.12, 3.54], [3.94, 10.86, 4.32], [8.04, 11.63, 8.95], [4.96, 4.44, 4.19], [10.55, 9.82, 3.98], [4.1, 8.23, 9.4], [8.76, 6.78, 5.21], [10.72, 13.67, 10.81], [11.85, 3.68, 8.9], [6.67, 0.52, 10.09], [4.85, 2.84, 12.43], [2.52, 14.27, 3.45], [11.78, 0.95, 14.3], [4.77, 7.92, 7.07], [13.19, 12.14, 7.5], [5.14, 8.53, 1.27], [10.49, 5.79, 3.07], [5.94, 10.59, 0.15], [9.22, 3.19, 11.82], [6.22, 2.55, 0.17], [8.01, 4.07, 13.84], [0.77, 8.74, 7.48], [9.98, 4.39, 0.93], [0.5, 6.89, 9.24], [13.88, 4.86, 5.88], [11.71, 4.23, 4.78]], "Sb": [[14.28, 2.03, 14.07], [0.36, 14.17, 12.14], [1.57, 3.78, 4.48], [0.48, 6.84, 13.71], [7.03, 7.86, 3.13], [2.81, 6.16, 10.42], [7.87, 2.86, 9.57], [5.07, 11.24, 12.04], [8.17, 12.94, 11.29], [2.9, 8.78, 2.7], [7.44, 0.23, 0.82], [7.18, 0.03, 3.77], [1.45, 2.84, 9.0], [2.32, 10.35, 12.08], [5.79, 4.6, 10.58], [10.97, 5.21, 11.48], [13.24, 0.77, 3.46], [0.01, 10.68, 3.72], [12.58, 12.18, 12.12], [8.61, 10.82, 0.56]], "Se": [[9.78, 8.88, 6.24], [12.57, 6.73, 2.17], [2.69, 3.78, 13.04], [2.63, 10.07, 9.27], [1.99, 6.1, 1.87], [11.88, 4.66, 13.85]], "Te": [[0.93, 12.66, 1.81], [8.86, 7.36, 9.23], [13.79, 3.38, 2.5], [11.99, 11.96, 4.58], [11.7, 12.76, 0.35], [4.81, 12.87, 0.86], [13.29, 2.15, 11.16], [1.82, 11.68, 5.69], [8.2, 11.07, 3.4], [3.49, 3.57, 7.21], [6.42, 2.39, 5.26], [6.47, 6.05, 6.66], [8.91, 7.96, 0.98], [14.13, 9.44, 0.21], [5.76, 10.24, 6.23], [2.74, 1.36, 1.26], [11.17, 1.61, 5.23], [7.05, 5.08, 2.61], [13.48, 7.72, 11.29], [12.31, 10.01, 8.92], [0.84, 13.28, 9.04], [9.21, 13.22, 7.19], [9.99, 1.77, 1.7], [10.16, 4.82, 6.87], [2.55, 7.27, 6.0], [9.93, 9.54, 12.23], [4.31, 0.58, 11.28], [6.19, 8.99, 10.8], [5.79, 14.02, 7.68], [13.43, 7.48, 5.48]]}}, "density": {"method": "The volume that VASP's r²SCAN+rVV10 gave after the learned potential's quench.", "known_error": "It was about 4% under the measured density in 32 chalcogenide glasses and films.", "g_per_cm3": 5.55}, "thermal_conductivity": {"method": "Calculated by the harmonic theory of Allen and Feldman, in r²SCAN+rVV10 without spin, by our plane-wave PAW DFT code. That relaxed the cell's atoms again at its volume, to 0.003 eV/Å, and found its force constants by perturbation theory, at 300 eV and Γ. They were interpolated to 4×4×4 wavevectors. The long-ranged forces of the Born charges are left out in this cell, where the filled and empty levels at that k-point, which may be a defect's, lie within 0.5 eV, and the levels there are smeared by 0.05 eV. A mode's diffusivity sums its couplings to the others by the heat flux, and we gave that sum's delta function a Gaussian's standard deviation of 0.34 meV, which is four spacings of the lower half of the modes. The modes have Bose–Einstein statistics, and the structure is frozen at every temperature. Anharmonicity, the long free paths of sound waves, any electrons' heat and a film's interfaces are left out.", "known_error": "It usually reads low, and it failed its check on changes. For about 35 chalcogenide glasses and films at room temperature, it gave a median of about 0.75 of the measured value, and 0.6 to 1.15 for eight in ten. Most bulk selenides read about 0.7, as did Ge₂Sb₂Te₅, the best-measured film, while one laboratory's films and two Te-rich glasses mostly read high. It followed the changes among bulk Ge–Ga–Se glasses, but among like tellurides it did worse than assuming none. Other temperatures are unchecked, and many such glasses soften or crystallise below 600 K.", "at_300_k_w_per_m_k": 0.169, "along_x_y_and_z_at_300_k_w_per_m_k": [0.158, 0.172, 0.178], "by_temperature_w_per_m_k": {"100 K": 0.157, "150 K": 0.164, "200 K": 0.167, "250 K": 0.169, "300 K": 0.169, "400 K": 0.17, "500 K": 0.171, "600 K": 0.171}}, "run_times": ["r²SCAN+rVV10 relaxation, perturbation theory and Allen–Feldman sums in our DFT code (100 atoms): 1,060 s on 16 vCPUs (AMD EPYC)."]}